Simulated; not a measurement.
{"formula": "Li2ZrO3", "space_group": "C2/c", "property": "relaxed structure and ground state", "method": {"name": "PBEsol", "program": "dft", "in_general": "The crystal is relaxed with density functional theory in a plane-wave PAW code, using PBEsol, a GGA functional, with spin. DFT starts from a learned potential's guess (PET-MAD or PET-OMat) where that lies near the starting structure, and from the starting structure too where the guess goes far. A few collinear magnetic orders are tried wherever a moment survives, and the relaxation keeps the starting symmetry unless such an order lowers it. All this is at 0 K, for perfectly ordered crystals, without zero-point energy, spin–orbit coupling, a Hubbard U or long-range dispersion forces."}, "structure": {"cell": {"a": 5.339, "b": 9.015, "c": 5.368, "beta": 111.76}, "sites": [["Li", "4e", 0, 0.2427, 0.25], ["Li", "4e", 0, 0.9242, 0.25], ["Zr", "4e", 0, 0.5912, 0.25], ["O", "4c", 0.25, 0.25, 0], ["O", "8f", 0.2312, 0.4242, 0.5111]], "relaxed_in": "PBEsol", "starting_structure": "a calculated one from the Materials Project", "before_relaxation": {"space_group": "C2/c", "cell": {"a": 5.349, "b": 9.029, "c": 5.385, "beta": 111.78}, "sites": [["Li", "4e", 0, 0.2403, 0.25], ["Li", "4e", 0, 0.9242, 0.25], ["Zr", "4e", 0, 0.5913, 0.25], ["O", "4c", 0.25, 0.25, 0], ["O", "8f", 0.2321, 0.4241, 0.5117]]}}, "values": {"volume_Å3_per_atom": 10.0, "density_g_per_cm3": 4.24, "formation_energy_eV_per_atom": -2.795, "band_gap_eV": 3.88, "least_direct_gap_eV": 3.9, "magnetic_order": "none"}, "notes_on_the_results": {"notes": ["Relaxed Li₂ZrO₃: space group C2/c, 12 atoms in the primitive cell, 10.00 Å³ per atom, 4.24 g/cm³", "Neighbours: Li1 has 6 O (2 at 2.15, 2 at 2.21 and 2 at 2.22 Å) [LiO₆ octahedron, angles 84 to 95°]. Li2 has 6 O (2 at 2.05, 2 at 2.17 and 2 at 2.35 Å) [LiO₆ octahedron, uneven bonds, angles 86 to 96°]. Zr has 6 O (2 at 2.07, 2 at 2.09 and 2 at 2.11 Å) [ZrO₆ octahedron, angles 83 to 93°]. O1 has 2 Zr at 2.07 Å and 4 Li (2 at 2.17 and 2 at 2.22 Å). O2 has 4 Li at 2.05 to 2.35 Å and 2 Zr at 2.09 and 2.11 Å. The shortest Li–Li distance is 2.87 Å, Li–Zr 3.00 Å and Zr–Zr 3.15 Å.", "Formation energy: −2.795 eV per atom, from bcc Li (space group Im-3m), hcp Zr (space group P6_3/mmc) and O₂ molecules.", "Magnetism: no moments survive from a start with parallel spins.", "Band gap (PBEsol): 3.88 eV, indirect, from Γ to the zone-boundary point k = (0, 1, 0). The least direct gap is 3.90 eV, at the zone-boundary point k = (0, 1, 0). Here k is in the reciprocal axes of the conventional cell."]}, "run_times": {"this_calculation": ["PBEsol single point, 2 runs (12 atoms): 5 s (84 k-points, spin-polarised) and 5 s (288 k-points) on 4 vCPUs (AMD EPYC).", "PBEsol relaxation (12 atoms, 84 k-points, 7 steps): 6 s on 4 vCPUs (AMD EPYC).", "PBEsol single point with band energies, 2 runs (12 atoms, 84 k-points): 3 s (bands at 10 k-points) and 6 s (bands at 150 k-points) on 4 vCPUs (AMD EPYC).", "Together these used 1.7 vCPU-minutes."]}}